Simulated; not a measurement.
{"series": "Core levels after a step on several surfaces: first TiI₄ binds at X–H and loses I as HI; and in this step the grafted group loses I as HI to another X–H", "what_changes": "the surface", "about": "These values are gathered from the members' own records, and the series may have further members that aren't given here. A pair of members is compared in the methods that have both. The methods disagree on it if two put it in opposite orders, each by more than any stated margin, and it's otherwise too close to tell if one is within that margin. Signs are counted likewise. A percentage is null where the mean size is within the margin. Agreement between methods doesn't show that they're right.", "quantities": [{"quantity": "Ti 2p3/2 binding energy from the clean face's vacuum level, in eV", "methods_and_checks": ["Plane-wave PAW DFT in VASP 6.6.1, as the difference of total energies with and without a core hole, corrected on a surface for the hole's periodic images. Each functional takes the same structure, which r²SCAN+rVV10 in our DFT code relaxed, mostly from a learned potential's proposal. Each element's binding energies are tied to one measured line, so the functionals' agreement on their size shows little, and it's their changes between members that test them. The runs have a frozen core, and on our test molecules r²SCAN's 2p shifts of Al, Si, P and S were on average 6 to 7% larger than all-electron PySCF's, by up to 0.6 eV, and some metals' were off by as large a share or more. A small shift whose initial- and final-state parts nearly cancel can be off by a larger one. A member with unlike atoms of an element gives the sort that its note names. Unless the quantity names an element, that atom can be of another element from one member to the next, as the one that binds comes first. Outside metals each face has its own zero, its vacuum level, so a change of binding energy between faces includes that of their potentials, and spectra wouldn't show it as it stands. Members can differ in their site and coverage, and their own records have the known errors."], "members": [{"member": "amorphous SiO₂ with 4.1 OH per nm²", "note": "", "r²SCAN": 463.37, "HSE06": 463.43, "PBEsol": 462.97}, {"member": "hydroxylated anatase TiO₂(001), with 4.7 terminal OH per nm²", "note": "", "r²SCAN": 462.53, "HSE06": 462.6, "PBEsol": 462.17}], "agreement": {"margin": 0.1, "all methods": {"on_each_member's_sign": {"agree": 2, "disagree": 0}, "on_each_pair's_order": {"agree": 1, "disagree": 0}}, "HSE06 against r²SCAN": {"on_each_member's_sign": {"agree": 2, "disagree": 0}, "on_each_pair's_order": {"agree": 1, "disagree": 0}, "mean_difference": 0.065, "mean_absolute_difference_as_percent_of_the_mean_size": 0.0, "mean_absolute_difference_in_changes_between_members_as_percent_of_their_mean_size": 1.2}, "PBEsol against r²SCAN": {"on_each_member's_sign": {"agree": 2, "disagree": 0}, "on_each_pair's_order": {"agree": 1, "disagree": 0}, "mean_difference": -0.38, "mean_absolute_difference_as_percent_of_the_mean_size": 0.1, "mean_absolute_difference_in_changes_between_members_as_percent_of_their_mean_size": 4.8}}}, {"quantity": "I 3d5/2 binding energy from the clean face's vacuum level, in eV", "methods_and_checks": ["Plane-wave PAW DFT in VASP 6.6.1, as the difference of total energies with and without a core hole, corrected on a surface for the hole's periodic images. Each functional takes the same structure, which r²SCAN+rVV10 in our DFT code relaxed, mostly from a learned potential's proposal. Each element's binding energies are tied to one measured line, so the functionals' agreement on their size shows little, and it's their changes between members that test them. The runs have a frozen core, and on our test molecules r²SCAN's 2p shifts of Al, Si, P and S were on average 6 to 7% larger than all-electron PySCF's, by up to 0.6 eV, and some metals' were off by as large a share or more. A small shift whose initial- and final-state parts nearly cancel can be off by a larger one. A member with unlike atoms of an element gives the sort that its note names. Unless the quantity names an element, that atom can be of another element from one member to the next, as the one that binds comes first. Outside metals each face has its own zero, its vacuum level, so a change of binding energy between faces includes that of their potentials, and spectra wouldn't show it as it stands. Members can differ in their site and coverage, and their own records have the known errors."], "members": [{"member": "amorphous SiO₂ with 4.1 OH per nm²", "note": "", "r²SCAN": 625.6, "HSE06": 625.67, "PBEsol": 625.59}, {"member": "hydroxylated anatase TiO₂(001), with 4.7 terminal OH per nm²", "note": "", "r²SCAN": 625.05, "HSE06": 625.13, "PBEsol": 625.09}], "agreement": {"margin": 0.1, "all methods": {"on_each_member's_sign": {"agree": 2, "disagree": 0}, "on_each_pair's_order": {"agree": 1, "disagree": 0}}, "HSE06 against r²SCAN": {"on_each_member's_sign": {"agree": 2, "disagree": 0}, "on_each_pair's_order": {"agree": 1, "disagree": 0}, "mean_difference": 0.075, "mean_absolute_difference_as_percent_of_the_mean_size": 0.0, "mean_absolute_difference_in_changes_between_members_as_percent_of_their_mean_size": 1.8}, "PBEsol against r²SCAN": {"on_each_member's_sign": {"agree": 2, "disagree": 0}, "on_each_pair's_order": {"agree": 1, "disagree": 0}, "mean_difference": 0.015, "mean_absolute_difference_as_percent_of_the_mean_size": 0.0, "mean_absolute_difference_in_changes_between_members_as_percent_of_their_mean_size": 9.1}}}, {"quantity": "shift from the substrate's own line, of a surface atom that the species has changed, in eV", "methods_and_checks": ["Plane-wave PAW DFT in VASP 6.6.1, as the difference of total energies with and without a core hole, corrected on a surface for the hole's periodic images. Each functional takes the same structure, which r²SCAN+rVV10 in our DFT code relaxed, mostly from a learned potential's proposal. Each element's binding energies are tied to one measured line, so the functionals' agreement on their size shows little, and it's their changes between members that test them. The runs have a frozen core, and on our test molecules r²SCAN's 2p shifts of Al, Si, P and S were on average 6 to 7% larger than all-electron PySCF's, by up to 0.6 eV, and some metals' were off by as large a share or more. A small shift whose initial- and final-state parts nearly cancel can be off by a larger one. A member with unlike atoms of an element gives the sort that its note names. Unless the quantity names an element, that atom can be of another element from one member to the next, as the one that binds comes first. Outside metals each face has its own zero, its vacuum level, so a change of binding energy between faces includes that of their potentials, and spectra wouldn't show it as it stands. Members can differ in their site and coverage, and their own records have the known errors."], "members": [{"member": "amorphous SiO₂ with 4.1 OH per nm²", "note": "1s of surface O bonded to Si, and to Ti of the species; its sort is unchecked against measurements", "r²SCAN": -0.9, "HSE06": -0.84, "PBEsol": -0.85}, {"member": "hydroxylated anatase TiO₂(001), with 4.7 terminal OH per nm²", "note": "1s of surface O bonded to Ti, and to Ti of the species; its sort is unchecked against measurements", "r²SCAN": 0.3, "HSE06": 0.25, "PBEsol": 0.32}], "agreement": {"margin": 0.1, "all methods": {"on_each_member's_sign": {"agree": 2, "disagree": 0}, "on_each_pair's_order": {"agree": 1, "disagree": 0}}, "HSE06 against r²SCAN": {"on_each_member's_sign": {"agree": 2, "disagree": 0}, "on_each_pair's_order": {"agree": 1, "disagree": 0}, "mean_difference": 0.005, "mean_absolute_difference_as_percent_of_the_mean_size": 9.2, "mean_absolute_difference_in_changes_between_members_as_percent_of_their_mean_size": 9.2}, "PBEsol against r²SCAN": {"on_each_member's_sign": {"agree": 2, "disagree": 0}, "on_each_pair's_order": {"agree": 1, "disagree": 0}, "mean_difference": 0.035, "mean_absolute_difference_as_percent_of_the_mean_size": 5.8, "mean_absolute_difference_in_changes_between_members_as_percent_of_their_mean_size": 2.5}}}]}